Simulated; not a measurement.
{"formula": "SnGe2Si", "space_group": "I-42d", "property": "band gap", "method": {"name": "HSE06, without phonons or spin–orbit coupling, but for the values that name the coupling", "program": "dft"}, "notes": ["HSE06's band edges were sought on its k-mesh, at points where the ground state's bands lie at or near their edges, and where its own levels pointed to a narrower gap. So a place that symmetry doesn't fix is usually taken from those bands, and is only rough.", "The change that spin–orbit coupling makes to the gap is from HSE06 made self-consistent with it.", "In our tests on 16 gaps under 4 eV, HSE06 with the coupling was 0.2 eV narrower than measured on average, and it can be 1 eV narrower in an ionic crystal.", "Coordinates of k are in the reciprocal axes of the conventional cell."], "structure": {"cell": {"a": 5.837, "c": 11.575}, "sites": [["Sn", "4a", 0, 0, 0], ["Ge", "8d", 0.2837, 0.25, 0.125], ["Si", "4b", 0, 0, 0.5]], "relaxed_in": "r²SCAN", "starting_structure": "a calculated one from the Alexandria database"}, "values": {"band_gap_eV": 0.96, "gap_type": "indirect", "valence_top_at": "Γ", "conduction_bottom_at": "near k = (0, 0, 0.34)", "least_direct_gap_eV": 1.05, "least_direct_gap_at": "Γ", "band_gap_with_spin_orbit_eV": 0.87, "least_direct_gap_with_spin_orbit_eV": 0.95}, "ground_state": {"method": "r²SCAN", "program": "dft", "energy_above_hull_meV_per_atom": 38, "band_gap_eV": 0.67, "band_gap_with_spin_orbit_eV": 0.59, "magnetic_order": "none"}, "notes_on_the_results": {"notes": ["At their nearest, the two edges' k-points lie 0.19 Å⁻¹ apart."], "on_the_method": {"known_error": "In our tests on 27 semiconductors to which it gave under 1 eV, HSE06 missed the measured gap by 0.2 eV on average."}}, "run_times": {"this_property": ["HSE06 single point with band energies, 2 runs (8 atoms): 6 s (16 k-points, bands at 1 k-point) and 27 s (75 k-points, bands at 6 k-points) on 16 vCPUs (AMD EPYC).", "HSE06+SOC single point with band energies (8 atoms, 16 k-points, bands at 1 k-point): 34 s on 16 vCPUs (AMD EPYC).", "Together these used 18 vCPU-minutes."]}}